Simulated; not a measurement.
{"formula": "K3NaAu2As2", "space_group": "Pm", "property": "spin–orbit splittings at the band edges", "method": {"name": "r²SCAN with spin–orbit coupling", "program": "dft", "known_error": "In our tests on 11 semiconductors with no atom heavier than tellurium, r²SCAN's split-off energies were typically 5% under the measured ones (in Carrier and Wei, arXiv:cond-mat/0403409), while its gaps are usually too narrow, and its spin splittings have had only one test against measurement (Sakano et al., arXiv:1205.3005)."}, "notes": ["The bands, and so the gap, were made self-consistent with spin–orbit coupling, with no atom moved.", "Coordinates of k are in the reciprocal axes of the conventional cell."], "caution": "The crystal's structure or ground state is in some doubt; see the notes after the results.", "values": {"r²SCAN_gap_without_the_coupling_eV": 1.05, "r²SCAN_gap_with_the_coupling_eV": 0.95, "valence_top_at": "zone-boundary point k = (0.5, 0, −0.5)", "conduction_bottom_at": "near k = (0.01, 0, 0.01)", "valence_spin_splitting_meV": 0, "valence_spin_splitting_coefficient_α_eV_Å": "under 0.05", "conduction_spin_splitting_meV": 10, "conduction_spin_splitting_coefficient_α_eV_Å": 0.57}, "structure": {"cell": {"a": 5.97, "b": 6.033, "c": 6.237, "beta": 104.42}, "sites": [["K", "1a", 0, 0, 0], ["K", "1a", 0.3589, 0, 0.6668], ["K", "1b", 0.0684, 0.5, 0.3447], ["Na", "1b", 0.7062, 0.5, 0.6751], ["Au", "2c", 0.5348, 0.2501, 0.1837], ["As", "1a", 0.7986, 0, 0.452], ["As", "1b", 0.2924, 0.5, 0.8967]], "relaxed_in": "r²SCAN+rVV10", "starting_structure": "a calculated one from the Open Quantum Materials Database"}, "ground_state": {"method": "r²SCAN+rVV10", "program": "dft", "energy_above_hull_meV_per_atom": 18, "magnetic_order": "none"}, "notes_on_the_results": {"notes": ["Without the coupling, neither edge is a threefold level that lies clear of the other bands, so no split-off energy is given.", "Spins at the valence edge: the band's two branches lie within 1 meV of each other. Near the zone-boundary point k = (0.5, 0, −0.5) they have no splitting that is linear in k, or one with a coefficient under 0.05 eV Å. The fit gives about 0.037, which is too small to be resolved here.", "Spins at the conduction edge: the band's two branches lie 10 meV apart. The edge lies 0.023 Å⁻¹ from Γ, where time reversal makes them meet, and 2.6 meV lower than the band there. Near Γ they part by 2αk, with a linear coefficient α of 0.57 eV Å along [0 1 0], 0.22 roughly along [3 0 2], and next to nothing at right angles to both. The edge's offset is partly in a direction with less splitting, and parts the levels only as 0.009 Å⁻¹ would at the largest α. The spins mix Rashba's pattern with Dresselhaus's. Their component along any one axis makes up at most 86% of their squared length, with each direction of k weighted by its splitting squared. Rashba's pattern makes up 61% of the spins' squared length, with the same weights.", "The remaining notes are on the crystal's structure and ground state.", "At its size, the gap in r²SCAN+rVV10 is typically 20 to 40% too narrow, by our tests, and can be under half the real one."]}, "run_times": {"this_property": ["r²SCAN single point, 2 runs (8 atoms): 11 s (40 k-points) and 32 s (180 k-points) on 4 vCPUs (Intel Xeon).", "r²SCAN single point with band energies, 2 runs (8 atoms, 40 k-points): 12 s (bands at 10 k-points) and 35 s (bands at 112 k-points) on 4 vCPUs (Intel Xeon).", "r²SCAN+SOC single point with band energies (8 atoms, 40 k-points, with a search for the band edges over many further k-points): 16 s on 16 vCPUs (AMD EPYC).", "Together these used 10 vCPU-minutes."]}}